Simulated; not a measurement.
{"formula": "NiHfCl6", "space_group": "P-31c", "property": "Bader charges", "method": {"name": "r²SCAN+U+rVV10 (U = 2.4 eV on Ni), with Bader's analysis of the density", "program": "our DFT code", "known_error": "In our tests on over 100 crystals, our DFT code's and VASP's mean charges of an element differed by 0.01 e in the median, and by about 0.3 e at most, in perchlorates, where our DFT code's match a calculation with all the electrons."}, "notes": ["A Bader charge is not an oxidation state: in a salt it's usually smaller, and in an alloy it also counts how the atoms share the space.", "Our own script averages the atoms' charges, and gives any maximum of the density on a bond between two like atoms of a non-metal or metalloid to those atoms.", "The values leave out spin–orbit coupling.", "The remaining notes are on the crystal's structure and ground state.", "In our tests on five chlorides and bromides, the gap in r²SCAN with a U was up to 1.5 eV too narrow.", "r²SCAN+U+rVV10 can choose the wrong magnetic order, or give one to a crystal that really has none."], "structure": {"cell": {"a": 6.155, "c": 11.708}, "sites": [["Ni", "2a", 0, 0, 0.25], ["Hf", "2c", "1/3", "2/3", 0.25], ["Cl", "12i", 0.0165, 0.3287, 0.131]], "relaxed_in": "r²SCAN+U+rVV10 (U = 2.4 eV on Ni)", "starting_structure": "a calculated one, made by putting other elements into a structure from the Materials Project or the Crystallography Open Database and relaxing it with the learned potential PET-OMat"}, "values": {"mean_charges_e": {"Ni": 1.18, "Hf": 2.5, "Cl": -0.61}, "mean_basin_volumes_Å3": {"Ni": 10.1, "Hf": 11.4, "Cl": 28.4}}, "ground_state": {"method": "r²SCAN+U+rVV10", "program": "our DFT code", "energy_above_hull_meV_per_atom": 0, "magnetic_order": "antiferromagnetic"}, "run_times": {"this_property": ["Our DFT code, r²SCAN+U+rVV10 single point with Bader charges (16 atoms, 144 k-points, spin-polarised): 42 s on 16 vCPUs (Intel Xeon)."]}}